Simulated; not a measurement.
{"formula": "Pd3Zn5", "space_group": "Fmmm", "property": "orbital make-up of the electronic states", "method": {"name": "r²SCAN, with Löwdin's projections of the states", "program": "our DFT code", "known_error": "In our tests on 61 crystals, our DFT code and VASP agreed within 0.05 eV on a centre and 1 point on a share nine times in ten, but another choice of orbitals often changes a share by 10 to 60% of itself, and typically moves a centre by 0.1 eV, or by 0.3 for an early metal's d and 0.7 for a metal's p."}, "notes": ["Our DFT code projects the states on free atoms' orbitals, made orthogonal by Löwdin's method, and our own script averages over energy, so counts and shares are approximate.", "A shell's centre is the mean energy of the middle 80% of its filled states, over all its element's atoms, and its marks are the means around their 10% and 90% points. Its count includes its share of the bonds, so a formally empty shell has one too.", "In our tests against measurement (in arXiv:1505.05245 and arXiv:2007.11150), r²SCAN put the d states of Zn and Cd 1.6 to 3.2 eV too high.", "Energies are from the Fermi level, and states are counted down to −12 eV, or −17 for Zn 3d. A shell may have gaps between its marks, so its centre is a mean and needn't be a level. Weight in a distant band can pull a mark far out, and the centre too.", "Densities of states are of both spins, and are converged to about 5%, except beside narrow peaks and in dips. Those at the Fermi level are averaged over about 0.1 eV, so beside a steep edge they take in its tail."], "caution": "Some of these results are doubtful; see the notes after them.", "values": {"filled_shells": {"Pd 4d": {"electrons_per_atom": 9.6, "centre_eV": -3.38, "lower_mark_eV": -5.5, "upper_mark_eV": -2.0}, "Zn 3d": {"electrons_per_atom": 10.0, "centre_eV": -7.68, "lower_mark_eV": -8.2, "upper_mark_eV": -7.0}}, "states_at_the_fermi_level_per_eV_per_atom": 0.33, "mean_states_per_eV_per_atom_in_ranges_from_the_fermi_level": {"−1.5 to 0 eV": 0.29, "−0.3 to 0 eV": 0.32, "0 to 0.3 eV": 0.31, "0 to 1.5 eV": 0.27}, "shares_at_the_fermi_level_percent": {"Pd 4d": 25, "Zn 3d": 1, "the rest": 73}, "states_at_the_fermi_level_per_eV_per_atom_of_its_element": {"Pd 4d": 0.22, "Zn 3d": 0.008}}, "structure": {"cell": {"a": 5.585, "b": 7.29, "c": 10.978}, "sites": [["Pd", "4a", 0, 0, 0], ["Pd", "8i", 0, 0, 0.2573], ["Zn", "4b", 0, 0, 0.5], ["Zn", "16j", 0.25, 0.25, 0.1261]], "relaxed_in": "r²SCAN", "starting_structure": "a calculated one from the Alexandria database"}, "ground_state": {"method": "r²SCAN", "program": "our DFT code", "energy_above_hull_meV_per_atom": 36, "magnetic_order": "none"}, "notes_on_the_results": {"notes": ["Within 1.5 eV of the Fermi level the density of states, per eV and atom and averaged over about 0.1 eV, is highest (0.34) at the lower end of that range. Within 1.5 eV of the Fermi level it is lowest (0.23) at the upper end of that range.", "The rest of the states lies in shells that aren't named, such as most elements' outer s, or in no orbital, as between the atoms. At the Fermi level it is so large that the named shells are a poor description. Most metals' empty p shells aren't projected on, so their neighbours' counts and shares take in part of that weight.", "The remaining notes are on the crystal's structure and ground state.", "Another structure of this formula, one from Alexandria in space group Cmmm, lies 17 meV per atom below the crystal."]}, "run_times": {"this_property": ["Our DFT code, r²SCAN single point with density of states (8 atoms, 9×9×9 k-mesh, 16×16×16 k-mesh for the density of states): 24 s on 16 vCPUs (AMD EPYC)."]}}